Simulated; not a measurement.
{"formula": "CaAgP", "space_group": "P-62m", "property": "point defect", "of": {"defect": "C on P's site", "site": ["P", "1a", 0, 0, 0]}, "method": {"name": "HSE06 supercell at one k-point, with the atoms held where r²SCAN left them after a search in PBEsol, and corrected for its size", "program": "VASP 6.6.1, with our DFT code for the band gap and the permittivities, and pydefect 0.10.1 for the correction", "known_error": "Only two deep acceptors' levels were checked, which were 0.06 and 0.13 eV deeper than measured; those tests had no host whose gap r²SCAN closes."}, "notes": ["A shallow level's depth isn't the hybrid's own, since the model takes its mass and permittivity from the study in r²SCAN."], "caution": "Some of these results are doubtful; see the notes after them.", "values": {"host_band_gap_eV": 0.15, "stable_charges": [0, -1], "transition_levels": [{"charges": "0/-1", "above_valence_band_eV": 0.02, "below_conduction_band_eV": 0.13, "kind": "shallow acceptor"}]}, "structure": {"cell": {"a": 7.031, "c": 4.184}, "sites": [["Ca", "3f", 0.4119, 0, 0], ["Ag", "3g", 0.7482, 0, 0.5], ["P", "1a", 0, 0, 0], ["P", "2d", "1/3", "2/3", 0.5]], "relaxed_in": "r²SCAN", "starting_structure": "a measured one from the Crystallography Open Database"}, "ground_state": {"method": "r²SCAN", "program": "our DFT code", "energy_above_hull_meV_per_atom": 0, "magnetic_order": "none"}, "notes_on_the_results": {"notes": ["Charges from +1 to −1 were calculated, in a supercell of 54 atoms whose images lie 10.9 Å apart. There, at one mean-value k-point, away from Γ, VASP relaxed nine defect structures with PBEsol, and then, with r²SCAN, the best at each charge that the defect held. A relaxation stops, often at its first step in the second functional, once it is predicted to gain under 4 meV more in the first or 8 meV in the second, and that gain is counted. One that runs out of steps may have up to 50 meV left. The size correction (after Kumagai and Oba) uses a static permittivity of 18 to 25 by axis, from our DFT code's perturbation theory with r²SCAN. That functional gives this crystal next to no gap, so the permittivity is a rough one, from a coarse k-mesh that avoids the points of high symmetry. Of two sites it is on the one that is lowest at a charge of −1, by 0.10 eV in PBEsol. Its other charges were started only there, and on another site its levels may differ.", "VASP then ran HSE06 on two of the defect's structures and on the perfect cell, with the atoms held. Those are the states that were stable in r²SCAN or might become so, and the hybrid hasn't tested any other charge. The valence-band top is the perfect cell's highest level, moved by r²SCAN's step from its k-point to the true top, and the gap of 0.2 eV is HSE06's by our DFT code.", "As the Fermi level rises through the gap, the defect's charge goes from 0 to −1. (0/−1) is shallow: no deeper state of its hole was found, and a hydrogen-like model with a calculated band mass of 0.64 free-electron masses binds it by roughly 0.022 eV. No positive state was found to be stable in the gap.", "Counting from the valence-band top, the study from r²SCAN's energies, in the same gap, has (0/−1) shallow, about 0.022 eV from the valence-band top by a hydrogen-like model.", "At a charge of −1, it has 6 Ag at 2.58 to 2.68 Å and 3 Ca at 2.67 to 2.77 Å, where P had 6 Ag at 2.74 Å and 3 Ca at 2.90 Å.", "In HSE06 some of the charge is in a band at a charge of 0, so that state is left out.", "These further numbers aren't settled. A state at a charge of 0 isn't counted, since some of the charge is in a band. If it is counted, then by HSE06's own states, at 0 and −1, (0/−1) lies 0.19 eV inside the valence band. The energy of so spread a hole depends on the cell. At its one k-point, the perfect crystal's highest filled level lies 0.56 eV below the valence-band top, and the hole gains up to 0.12 eV by exchange with itself.", "With so narrow a gap in r²SCAN the bands are far from parabolic, so the band mass is rough, and so is a shallow level's depth. Only the nearest neighbours are listed, so longer bonds may be left out.", "In r²SCAN the crystal's bands meet or nearly do, so its step to the valence-band top is rough.", "The remaining notes are on the crystal's structure and ground state.", "The ground state's bands, in r²SCAN, touch or overlap only slightly, and that functional can close a real gap."]}, "run_times": {"this_property": ["Our DFT code, r²SCAN single point (9 atoms, 96 k-points): 9 s on 4 vCPUs (AMD EPYC).", "Our DFT code, HSE06 single point with band energies, 3 runs (9 atoms, 112 k-points): from 54 s (bands at 1 k-point) to 71 s (bands at 3 k-points) on 16 vCPUs (AMD EPYC), summing to 3.1 min.", "Our DFT code, r²SCAN single point with band energies (9 atoms, 112 k-points, bands at 4 k-points): 10 s on 4 vCPUs (AMD EPYC).", "Our DFT code, r²SCAN DFPT permittivity and Born charges with their ground state (9 atoms, 54 k-points): 4.7 min on 4 vCPUs (AMD EPYC).", "Our DFT code, r²SCAN DFPT Γ-point phonons with their ground state (9 atoms, 54 k-points): 16 min on 4 vCPUs (AMD EPYC).", "pydefect, finite-size charge corrections, 9 runs: 2 to 3 s each on 4 vCPUs, summing to 20 s.", "Its runs, timed or not, include those on the perfect crystal, and the semilocal search for the defect's structures."]}}